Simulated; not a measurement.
{"formula": "Ho2Rh3Ge5", "space_group": "Ibam", "property": "optical response and colour of a metal", "method": {"name": "r²SCAN", "program": "our DFT code", "known_error": "In our tests on 21 metals, its reflectance near 633 nm missed the measured one by 4 percentage points in the median, but by 19 to 28 in copper, TiN and AuAl₂, and in an earlier test by 38 in VN."}, "notes": ["The spectrum is that of independent particles, without local fields or spin–orbit coupling. The free electrons' damping isn't calculated, but taken as 0.1 eV. The transitions between bands are smeared by 0.1 eV, and their lifetimes, which would smooth peaks and dips, are left out.", "A reflectance is a flat surface's at normal incidence, and the colour is that of its mirror reflection in daylight. They and ε are means over polarisations. The film is free-standing and has that mean ε, and the sunlight is AM1.5G. The sphere is far smaller than the wavelength, and a value for a range is a mean over photon energy.", "The 4f electrons of Ho are held in the core, so every transition from or to them is missing.", "The lowest plasmon is taken as the first energy at which ε₁ rises through zero with an ε₂ under 2, or under 5 if that zero is sharp. The strongest peak of energy loss can lie far higher. Over 8 eV ε₁ often grazes zero, so the plasmon can be many eV wide, and another zero could have counted. Its energy hasn't been tested against measurement.", "The remaining notes are on the crystal's structure and ground state.", "Ho is calculated as trivalent, with its 4f electrons held in the core, so their moment and levels are left out. Its PAW file is pslibrary's, regenerated with an added f projector that was set by agreement with VASP."], "caution": "The crystal's structure or ground state is in some doubt; see the notes after the results.", "values": {"unscreened_plasma_energy_of_free_electrons_eV": 2.71, "least_unscreened_plasma_energy_over_polarisations_eV": 2.4, "polarisation_of_plasmon_and_onset": "along c", "lowest_plasmon_eV": 17.33, "interband_onset_eV": null, "reflectance_percent": {"450 nm": 43, "550 nm": 43, "633 nm": 45, "650 nm": 45}, "permittivity_at_633_nm": {"ε1": 4.2, "ε2": 15}, "interband_ε2": {"0.5 eV": 64, "0.75 eV": 35, "1 eV": 25, "1.25 eV": 23, "1.5 eV": 18, "2 eV": 15, "3 eV": 14, "5 eV": 9.9}, "colour_CIELAB": {"L*": 72, "a*": 0, "b*": 0, "C*": 0}, "sunlight_absorbed_by_an_opaque_piece_percent": 48, "daylight_through_a_10_nm_film_percent": 30, "width_of_hyperbolic_range_eV": 0.0, "absorption_of_a_small_sphere_in_water_um2_per_um3": {"400 to 700 nm": 14, "700 to 1350 nm": 6.9}, "mean_interband_ε2_from_800_to_2500_nm": 29}, "structure": {"cell": {"a": 10.05, "b": 11.832, "c": 5.904}, "sites": [["Ho", "8j", 0.228, 0.3649, 0], ["Rh", "4a", 0, 0, 0.25], ["Rh", "8j", 0.107, 0.6426, 0], ["Ge", "4b", 0.5, 0, 0.25], ["Ge", "8g", 0, 0.2197, 0.25], ["Ge", "8j", 0.164, 0.0973, 0]], "relaxed_in": "r²SCAN", "starting_structure": "a calculated one from the Materials Project"}, "ground_state": {"method": "r²SCAN", "program": "our DFT code", "energy_above_hull_meV_per_atom": 4, "magnetic_order_without_4f_moments": "none"}, "notes_on_the_results": {"notes": ["The free electrons' plasma energy is 2.71 eV (2.4 along a, 2.8 along b and 2.9 along c). The plasmon is given for light polarised along c, where the crystal conducts best. That polarisation's ε₁ first rises through zero at 1.64 eV, but with an ε₂ of 14 that is too damped to count as a plasmon. The lowest zero that is sharp, or has little loss, is the plasmon at 17.33 eV.", "For light polarised along c, the ε₂ of the transitions between bands is already over 1 at 0.3 eV, the lowest energy that is looked at, so no onset is given. A clear window, in which it stays under 1 just above the plasmon, is looked for only where the plasmon lies under 5 eV.", "At 633 nm, depending on the polarisation, it reflects 46% along a, 44% along b and 45% along c, a contrast of 3 points by the unrounded values.", "The absorption of a small sphere of it in water has no strong, clear peak between 0.5 and 5 eV, but rises to 49 μm² per μm³ by 5 eV. The sphere's plasmon needs ε₁ near −3.5 and a small ε₂.", "From 0.85 eV to 1.64 eV, ε₁ is negative for one polarisation and positive for another, and that is the widest of several such stretches. But to count as hyperbolic it has to be larger in size than ε₂ in both, and no such range is 0.05 eV wide. Within that stretch it comes nearest at 1.13 eV, where ε is 5.1 + 27i along a, −3.5 + 18i along b and −3.4 + 26i along c.", "The remaining notes are on the crystal's structure and ground state.", "The crystal's relaxation began in space group C2/c with 20 atoms in the primitive cell, and ended within 0.03 Å of the higher symmetry of space group Ibam.", "Learned potentials relaxed some other structures of this formula and put them higher, and DFT didn't calculate them, so one may still be lower."]}, "run_times": {"this_property": ["Our DFT code, r²SCAN single point with independent-particle optics (20 atoms, 180 k-points, 90-point k-mesh for the optics, 298 bands, k·p interpolation between the k-points): 1.9 min on 16 vCPUs (AMD EPYC)."]}}